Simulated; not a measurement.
{"series": "GaN with 4 Mg on cation sites and 4 Zr on cation sites, in a cell of 48 formula units, as a film", "what_changes": "the strain", "about": "These values are gathered from the members' own records, and the series may have further members that aren't given here. A pair of members is compared in the methods that have both. The methods disagree on it if two put it in opposite orders, each by more than any stated margin, and it's otherwise too close to tell if one is within that margin. Signs are counted likewise. A percentage is null where the mean size is within the margin. Agreement between methods doesn't show that they're right.", "quantities": [{"quantity": "the wurtzite phase's gap, in eV", "methods_and_checks": ["DFT, from structures that the learned potential PET-MAD proposed. Each semilocal functional has its own relaxations, and any other method is a single point on those of r²SCAN+rVV10. A film is a bulk cell, strained from its own composition's stress-free wurtzite phase. The gap counts a defect's level. The nearest checks against measurements follow. The HSE06 gap, against AlScN, AlBN, AlYN and ZnMgO films: 12% off on 13 values (mark 10%); the changes are 39% off; 7 of 8 go the right way. This missed our marks."], "members": [{"member": "-2%", "r²SCAN+rVV10": 2.32, "r²SCAN": 2.33, "PBEsol": 1.85, "LDA": 2.03, "HSE06": 3.17}, {"member": "0%", "r²SCAN+rVV10": 2.29, "r²SCAN": 2.29, "PBEsol": 1.82, "LDA": 2.02, "HSE06": 3.13}, {"member": "2%", "r²SCAN+rVV10": 2.07, "r²SCAN": 2.07, "PBEsol": 1.62, "LDA": 1.81, "HSE06": 2.9}], "agreement": {"margin": 0.03, "all methods": {"on_each_member's_sign": {"agree": 3, "disagree": 0}, "on_each_pair's_order": {"agree": 2, "disagree": 0, "too_close_to_tell": 1}}, "r²SCAN against r²SCAN+rVV10": {"on_each_member's_sign": {"agree": 3, "disagree": 0}, "on_each_pair's_order": {"agree": 2, "disagree": 0, "too_close_to_tell": 1}, "mean_difference": 0.00333, "mean_absolute_difference_as_percent_of_the_mean_size": 0.1, "mean_absolute_difference_in_changes_between_members_as_percent_of_their_mean_size": 4.0}, "PBEsol against r²SCAN+rVV10": {"on_each_member's_sign": {"agree": 3, "disagree": 0}, "on_each_pair's_order": {"agree": 2, "disagree": 0, "too_close_to_tell": 1}, "mean_difference": -0.463, "mean_absolute_difference_as_percent_of_the_mean_size": 20.8, "mean_absolute_difference_in_changes_between_members_as_percent_of_their_mean_size": 8.0}, "LDA against r²SCAN+rVV10": {"on_each_member's_sign": {"agree": 3, "disagree": 0}, "on_each_pair's_order": {"agree": 2, "disagree": 0, "too_close_to_tell": 1}, "mean_difference": -0.273, "mean_absolute_difference_as_percent_of_the_mean_size": 12.3, "mean_absolute_difference_in_changes_between_members_as_percent_of_their_mean_size": 12.0}, "HSE06 against r²SCAN+rVV10": {"on_each_member's_sign": {"agree": 3, "disagree": 0}, "on_each_pair's_order": {"agree": 2, "disagree": 0, "too_close_to_tell": 1}, "mean_difference": 0.84, "mean_absolute_difference_as_percent_of_the_mean_size": 37.7, "mean_absolute_difference_in_changes_between_members_as_percent_of_their_mean_size": 8.0}}}, {"quantity": "the barrier to uniform reversal by the layered hexagonal structure, in meV per formula unit", "methods_and_checks": ["DFT, from structures that the learned potential PET-MAD proposed. Each semilocal functional has its own relaxations, and any other method is a single point on those of r²SCAN+rVV10. A film is a bulk cell, strained from its own composition's stress-free wurtzite phase. A barrier is its top over the starting state, so it leaves out the larger climb from any lower structure on the way. Barriers have no measured values. The nearest checks against measurements follow, for r²SCAN+rVV10. The steepest slope of a uniform reversal's energy against its polarisation, in stress-free cells, against alloy films' coercive fields: 4.0 times as large on 9 values (mark 50%). This missed our marks. In clamped AlScN it's 6 times. Films switch by nuclei and moving walls. That slope's relative changes, against those of coercive fields: the changes are 39% off; 12 of 14 go the right way. This met our marks."], "members": [{"member": "-2%", "r²SCAN+rVV10": 543.4, "r²SCAN": 530.5, "PBEsol": 516.4, "LDA": 543.6, "HSE06": 537.8}, {"member": "0%", "r²SCAN+rVV10": 434.2, "r²SCAN": 430.6, "PBEsol": 412.2, "LDA": 431.5, "HSE06": 435.3}, {"member": "2%", "r²SCAN+rVV10": 339.8, "r²SCAN": 342.7, "PBEsol": 321.6, "LDA": 334.6, "HSE06": 346.0}], "agreement": {"margin": 2.0, "all methods": {"on_each_member's_sign": {"agree": 3, "disagree": 0}, "on_each_pair's_order": {"agree": 3, "disagree": 0}}, "r²SCAN against r²SCAN+rVV10": {"on_each_member's_sign": {"agree": 3, "disagree": 0}, "on_each_pair's_order": {"agree": 3, "disagree": 0}, "mean_difference": -4.53, "mean_absolute_difference_as_percent_of_the_mean_size": 1.5, "mean_absolute_difference_in_changes_between_members_as_percent_of_their_mean_size": 7.8}, "PBEsol against r²SCAN+rVV10": {"on_each_member's_sign": {"agree": 3, "disagree": 0}, "on_each_pair's_order": {"agree": 3, "disagree": 0}, "mean_difference": -22.4, "mean_absolute_difference_as_percent_of_the_mean_size": 5.1, "mean_absolute_difference_in_changes_between_members_as_percent_of_their_mean_size": 4.3}, "LDA against r²SCAN+rVV10": {"on_each_member's_sign": {"agree": 3, "disagree": 0}, "on_each_pair's_order": {"agree": 3, "disagree": 0}, "mean_difference": -2.57, "mean_absolute_difference_as_percent_of_the_mean_size": 0.6, "mean_absolute_difference_in_changes_between_members_as_percent_of_their_mean_size": 2.7}, "HSE06 against r²SCAN+rVV10": {"on_each_member's_sign": {"agree": 3, "disagree": 0}, "on_each_pair's_order": {"agree": 3, "disagree": 0}, "mean_difference": 0.567, "mean_absolute_difference_as_percent_of_the_mean_size": 1.0, "mean_absolute_difference_in_changes_between_members_as_percent_of_their_mean_size": 5.8}}}, {"quantity": "the barrier on the lowest free path found, in meV per formula unit", "methods_and_checks": ["DFT, from structures that the learned potential PET-MAD proposed. Each semilocal functional has its own relaxations, and any other method is a single point on those of r²SCAN+rVV10. A film is a bulk cell, strained from its own composition's stress-free wurtzite phase. A barrier is its top over the starting state, so it leaves out the larger climb from any lower structure on the way. On a free path the rows of atoms needn't reverse in step, so its barrier depends on the cell's size. The main method is r²SCAN+rVV10. The other methods have only the saddle that is highest in the main one. Barriers have no measured values. The nearest checks against measurements follow, for r²SCAN+rVV10. The steepest slope of a uniform reversal's energy against its polarisation, in stress-free cells, against alloy films' coercive fields: 4.0 times as large on 9 values (mark 50%). This missed our marks. In clamped AlScN it's 6 times. Films switch by nuclei and moving walls. That slope's relative changes, against those of coercive fields: the changes are 39% off; 12 of 14 go the right way. This met our marks."], "members": [{"member": "-2%", "r²SCAN+rVV10": 111.8, "r²SCAN": 104.9, "PBEsol": 104.9, "LDA": 112.2, "HSE06": 101.8}, {"member": "0%", "r²SCAN+rVV10": 103.7, "r²SCAN": 97.8, "PBEsol": 97.0, "LDA": 103.7, "HSE06": 95.1}, {"member": "2%", "r²SCAN+rVV10": 93.7, "r²SCAN": 89.0, "PBEsol": 87.6, "LDA": 93.3, "HSE06": 87.0}], "agreement": {"margin": 2.0, "all methods": {"on_each_member's_sign": {"agree": 3, "disagree": 0}, "on_each_pair's_order": {"agree": 3, "disagree": 0}}, "r²SCAN against r²SCAN+rVV10": {"on_each_member's_sign": {"agree": 3, "disagree": 0}, "on_each_pair's_order": {"agree": 3, "disagree": 0}, "mean_difference": -5.83, "mean_absolute_difference_as_percent_of_the_mean_size": 5.7, "mean_absolute_difference_in_changes_between_members_as_percent_of_their_mean_size": 12.2}, "PBEsol against r²SCAN+rVV10": {"on_each_member's_sign": {"agree": 3, "disagree": 0}, "on_each_pair's_order": {"agree": 3, "disagree": 0}, "mean_difference": -6.57, "mean_absolute_difference_as_percent_of_the_mean_size": 6.4, "mean_absolute_difference_in_changes_between_members_as_percent_of_their_mean_size": 4.4}, "LDA against r²SCAN+rVV10": {"on_each_member's_sign": {"agree": 3, "disagree": 0}, "on_each_pair's_order": {"agree": 3, "disagree": 0}, "mean_difference": 0.0, "mean_absolute_difference_as_percent_of_the_mean_size": 0.3, "mean_absolute_difference_in_changes_between_members_as_percent_of_their_mean_size": 4.4}, "HSE06 against r²SCAN+rVV10": {"on_each_member's_sign": {"agree": 3, "disagree": 0}, "on_each_pair's_order": {"agree": 3, "disagree": 0}, "mean_difference": -8.43, "mean_absolute_difference_as_percent_of_the_mean_size": 8.2, "mean_absolute_difference_in_changes_between_members_as_percent_of_their_mean_size": 18.2}}}, {"quantity": "the polarisation that reverses by the layered hexagonal structure, in μC/cm²", "methods_and_checks": ["DFT, from structures that the learned potential PET-MAD proposed. Each semilocal functional has its own relaxations, and any other method is a single point on those of r²SCAN+rVV10. A film is a bulk cell, strained from its own composition's stress-free wurtzite phase. The nearest checks against measurements follow, for r²SCAN+rVV10. The polarisation, against the remanent one of AlScN, AlBN, AlYN, AlGdN, GaScN and ZnMgO films: 7% off on 15 values (mark 10%); the changes are 37% off; 6 of 6 go the right way. This met our marks."], "members": [{"member": "-2%", "r²SCAN+rVV10": 135.3, "r²SCAN": 134.5, "PBEsol": 135.0, "LDA": 137.8}, {"member": "0%", "r²SCAN+rVV10": 126.0, "r²SCAN": 125.5, "PBEsol": 125.7, "LDA": 128.1}, {"member": "2%", "r²SCAN+rVV10": 117.3, "r²SCAN": 117.2, "PBEsol": 117.1, "LDA": 119.0}], "agreement": {"margin": 0.3, "all methods": {"on_each_member's_sign": {"agree": 3, "disagree": 0}, "on_each_pair's_order": {"agree": 3, "disagree": 0}}, "r²SCAN against r²SCAN+rVV10": {"on_each_member's_sign": {"agree": 3, "disagree": 0}, "on_each_pair's_order": {"agree": 3, "disagree": 0}, "mean_difference": -0.467, "mean_absolute_difference_as_percent_of_the_mean_size": 0.4, "mean_absolute_difference_in_changes_between_members_as_percent_of_their_mean_size": 3.9}, "PBEsol against r²SCAN+rVV10": {"on_each_member's_sign": {"agree": 3, "disagree": 0}, "on_each_pair's_order": {"agree": 3, "disagree": 0}, "mean_difference": -0.267, "mean_absolute_difference_as_percent_of_the_mean_size": 0.2, "mean_absolute_difference_in_changes_between_members_as_percent_of_their_mean_size": 0.6}, "LDA against r²SCAN+rVV10": {"on_each_member's_sign": {"agree": 3, "disagree": 0}, "on_each_pair's_order": {"agree": 3, "disagree": 0}, "mean_difference": 2.1, "mean_absolute_difference_as_percent_of_the_mean_size": 1.7, "mean_absolute_difference_in_changes_between_members_as_percent_of_their_mean_size": 4.4}}}]}